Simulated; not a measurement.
{"formula": "CdRhNpO6", "space_group": "P-31c", "property": "Mössbauer parameters", "of": {"nucleus": "237Np"}, "method": {"name": "r²SCAN", "program": "dft", "known_error": "In our tests its isomer shifts missed 6 measured ones by 6 mm/s on average, of a range of 92."}, "notes": ["The parameters are for atoms at rest. They are calculated with harder PAW data than usual. Velocities are for the γ ray of 59.54 keV. The coupling is eQVzz, for the ground level's tabulated quadrupole moment Q of +3886 mb (Stone, IAEA, INDC(NDS)-0833, 2021).", "The isomer shift is against NpAl₂, from the density at the nucleus by a straight line that is fitted to the measured shifts of 6 sites. So few sites, of which only one is in a metal, make the known error itself unsure. The one of Np(VI) was missed by 16 mm/s when it was left out of the fit. We haven't compared this nucleus's calculated couplings with measured ones.", "Spin–orbit coupling is left out, which can move the gradients at and beside Np. In our tests it moved some heavy elements' by next to nothing, and Bi's in Bi₂Se₃ by over half.", "The gradients are those of the magnetic state, whose order, uneven filling of the orbitals or slight distortion can give a site a gradient or an asymmetry that the structure's symmetry forbids.", "The line was fitted to shifts from −57 to +35 mm/s, so one outside that range may be further off.", "The remaining notes are on the crystal's structure and ground state.", "A partly filled 5f shell has several states in r²SCAN, and a calculation can end in one that is up to 0.1 eV per atom above the lowest, with another gap and another ranking of the magnetic orders.", "The ground state's moments on neptunium are the spins alone, without the orbital moments that spin–orbit coupling brings. The real moments on neptunium, and their order, may be quite different, or they may vanish.", "r²SCAN puts the filled 5f levels of neptunium too high and the empty ones too low, so the real gap may be much wider than r²SCAN's, as it was by 1.5 to 2 eV in our tests of three dioxides.", "The magnetic orders were compared without spin–orbit coupling, which is strong on Rh, and can change which is lowest.", "r²SCAN can choose the wrong magnetic order, or give one to a crystal that really has none."], "caution": "The crystal's structure or ground state is in some doubt; see the notes after the results.", "structure": {"cell": {"a": 5.285, "c": 9.726}, "sites": [["Cd", "2b", 0, 0, 0], ["Rh", "2c", "1/3", "2/3", 0.25], ["Np", "2d", "2/3", "1/3", 0.25], ["O", "12i", 0.0109, 0.3589, 0.1372]], "relaxed_in": "r²SCAN", "starting_structure": "a calculated one from the Alexandria database"}, "values": {"sites": {"Np": {"isomer_shift_mm_per_s": -59, "quadrupole_coupling_mm_per_s": null}}}, "ground_state": {"method": "r²SCAN", "program": "dft", "energy_above_hull_meV_per_atom": 77, "magnetic_order": "antiferromagnetic"}, "notes_on_the_results": {"notes": ["At Np the calculation gives a quadrupole coupling eQVzz of +48.45 mm/s, from Vzz = +24.8 at 53° to its shortest bond (to O) and η = 0.85, with Vzz in 10²¹ V/m².", "No quadrupole coupling is given as a value, since the f shell may be partly filled, and this calculation can't be relied on for which of its orbitals are filled.", "No hyperfine field is given, since at Np it usually comes mostly from the 5f electrons' orbital moment, which needs spin–orbit coupling.", "The remaining notes are on the crystal's structure and ground state.", "In its magnetic order, a distortion strains the crystal by up to 1.0% and shifts atoms by up to 0.05 Å, which is averaged out in the structure that is given.", "The ground state's band edges weren't searched for again with spin–orbit coupling, so its gap with that may be too wide."]}, "run_times": {"this_property": ["r²SCAN single point with electric field gradients (36 atoms, 90 k-points, spin-polarised, 800 eV cutoff): 5.3 min on 16 vCPUs (AMD EPYC)."]}}